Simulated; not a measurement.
{"formula": "Ag2ZnP2O7", "space_group": "P4_2/mnm", "property": "surface energy and band edges", "of": {"face": "(0 0 1)", "termination": "half a plane of Ag, with 7 O at 1.54 Å beneath it as cut"}, "method": {"name": "r²SCAN on a slab, with HSE06 for the band edges that are marked so", "program": "dft", "known_error": "In our tests on ten faces, ionisation energies were on average 0.4 eV off in HSE06 and 0.8 in r²SCAN, and up to 1.1 and 1.7 too low (MgO), and seven faces' affinities 0.3 and 0.4 eV off on average, and up to 0.9 and 1.2; the surface energy is untested."}, "notes": ["The cut leaves half of one plane on each side, and a face that ends in a whole plane can have very different values.", "The cut breaks 26.5 Ag–O (2.37 to 2.79 Å) bonds per nm², for the two new faces together.", "The slab is bare and stoichiometric. A learned potential (PET-OMat) chose its cut and starting positions, from which r²SCAN relaxed it, with its middle held. A reconstruction may have been missed.", "The remaining notes are on the crystal's structure and ground state.", "r²SCAN puts Cu's and Ag's filled d levels too high, so such a compound's gap is typically 0.8 to 1.5 eV too narrow, and can close."], "caution": "Some of these results are doubtful; see the notes after them.", "values": {"surface_energy_J_per_m2": 0.43, "ionisation_energy_eV": 5.43, "electron_affinity_eV": 2.82, "ionisation_energy_hse06_eV": 6.33, "electron_affinity_hse06_eV": 2.29, "gap_at_face_eV": 2.62, "tensile_surface_stress_averaged_over_directions_N_per_m": -0.1, "outer_atoms_move_out_from_slab_middle_A": {"Ag": {"least": -0.58, "greatest": -0.37}}}, "structure": {"cell": {"a": 7.774, "c": 10.394}, "sites": [["Ag", "4f", 0.1375, 0.1375, 0], ["Ag", "4g", 0.3, 0.7, 0], ["Zn", "4d", 0, 0.5, 0.25], ["P", "8j", 0.362, 0.362, 0.2087], ["O", "4e", 0, 0, 0.3464], ["O", "8j", 0.3653, 0.3653, 0.3537], ["O", "16k", 0.0803, 0.6927, 0.3524]], "relaxed_in": "r²SCAN", "starting_structure": "a measured one from the Crystallography Open Database", "slab": {"atoms": 96, "thickness_A": 20.8, "surface_cell": {"a": 7.77, "b": 7.77, "gamma": 90.0}}}, "ground_state": {"method": "r²SCAN", "program": "dft", "energy_above_hull_meV_per_atom": 19, "magnetic_order": "none"}, "notes_on_the_results": {"notes": ["Relaxed in a learned potential, the crystal itself gains a little by distorting, which may have lowered this surface energy by up to 0.04 J/m².", "The surface stress isn't converged with thickness: a thinner slab gives -0.4 N/m."]}, "run_times": {"this_property": ["The learned potential PET-OMat, first guess at the structure, which DFT may not use (48 atoms): 16 s on 4 vCPUs (AMD EPYC).", "The learned potential PET-OMat, screening and relaxations of candidate slabs, 4 runs: from 5.9 min (at most 128 atoms, 1 face) to 20 min (at most 200 atoms, 8 faces) on 16 vCPUs, summing to 47 min.", "r²SCAN relaxation in a fixed cell, 8 runs (cell with vacuum): from 20 s (48 atoms, 9 k-points, 5 steps) to 7.6 min (144 atoms, 6 k-points, 13 steps) on 16 vCPUs, summing to 18 min.", "r²SCAN single point, 10 runs (cell with vacuum): from 11 s (48 atoms, 4 k-points) to 61 s (144 atoms, 6 k-points) on 16 vCPUs, summing to 5.4 min.", "r²SCAN single point, 3 runs (48 atoms): from 14 s (3×3×3 k-mesh) to 24 s (24 k-points) on 4 vCPUs (Intel Xeon), summing to 60 s.", "r²SCAN single point with band energies, 4 runs (cell with vacuum): from 97 s (96 atoms, 9 k-points, bands at 20 k-points) to 3.7 min (144 atoms, 6 k-points, bands at 14 k-points) on 16 vCPUs, summing to 12 min.", "r²SCAN single point with band energies, 2 runs (48 atoms, bands at 1 k-point): 23 s (18 k-points) and 24 s (3×3×3 k-mesh) on 4 vCPUs (AMD EPYC).", "HSE06 single point with band energies (48 atoms, 3×3×3 k-mesh, bands at 3 k-points): 97 s on 32 vCPUs (Intel Xeon).", "HSE06 single point, 2 runs (4 k-points, cell with vacuum): 57 s (48 atoms) and 2.3 min (96 atoms) on 16 vCPUs (AMD EPYC).", "Together these used 24 vCPU-hours.", "These runs were for 4 cuts of its faces together."]}}